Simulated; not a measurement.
{"formula": "RbHSO4", "space_group": "P2_1/c", "property": "band gap", "method": {"name": "HSE06, without phonons or spin–orbit coupling, but for the values that name the coupling", "program": "dft"}, "notes": ["Coordinates of k are in the reciprocal axes of the conventional cell."], "values": {"band_gap_eV": 7.42, "gap_type": "direct", "valence_top_at": "Γ", "conduction_bottom_at": "Γ", "least_direct_gap_eV": 7.42, "band_gap_with_spin_orbit_eV": 7.42}, "structure": {"cell": {"a": 7.435, "b": 7.801, "c": 7.492, "beta": 108.77}, "sites": [["Rb", "4e", 0.201, 0.1256, 0.1968], ["H", "4e", 0.3836, 0.6971, 0.932], ["S", "4e", 0.2505, 0.6242, 0.2077], ["O", "4e", 0.097, 0.7532, 0.6334], ["O", "4e", 0.2028, 0.0126, 0.816], ["O", "4e", 0.3302, 0.559, 0.0649], ["O", "4e", 0.4245, 0.7278, 0.3428]], "relaxed_in": "r²SCAN", "starting_structure": "a calculated one from the Materials Cloud three-dimensional crystals database, as copied in the data set Massive Atomic Diversity"}, "ground_state": {"method": "r²SCAN", "program": "dft", "energy_above_hull_meV_per_atom": 0, "band_gap_eV": 6.28, "magnetic_order": "none"}, "notes_on_the_results": {"notes": ["The valence bands are as high at a point near k = (0.06, 0.03, −0.19), to within 0.01 eV.", "Spin–orbit coupling doesn't change the gap in r²SCAN on this structure, and so is taken not to change HSE06's."], "on_the_method": {"known_error": "In our tests on 19 crystals other than halides to which it gave over 6 eV, HSE06 missed the measured gap, mostly an edge of absorption, by 0.65 eV on average, and was usually too narrow."}}, "run_times": {"this_property": ["HSE06 single point with band energies (28 atoms, 20 k-points, bands at 7 k-points): 43 s on 16 vCPUs (AMD EPYC).", "r²SCAN+SOC single point with band energies (28 atoms, 3×3×3 k-mesh, with a search for the band edges over many further k-points): 22 s on 16 vCPUs (AMD EPYC).", "Together these used 17 vCPU-minutes.", "Of these, the runs added for a study of the band edges with spin–orbit coupling (methods run: r²SCAN+SOC) used 5.9 vCPU-minutes.", "A calculation may also rest on runs that weren't added for it."]}}